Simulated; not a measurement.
{"formula": "Ba2OF2", "space_group": "P4_2/mcm", "property": "orbital make-up of the electronic states", "method": {"name": "r²SCAN, with Löwdin's projections of the states", "program": "our DFT code", "known_error": "In our tests on 61 crystals, our DFT code and VASP agreed within 0.05 eV on a centre and 1 point on a share nine times in ten, but another choice of orbitals often changes a share by 10 to 60% of itself, and typically moves a centre by 0.1 eV, or by 0.3 for an early metal's d and 0.7 for a metal's p."}, "notes": ["Our DFT code projects the states on free atoms' orbitals, made orthogonal by Löwdin's method, and our own script averages over energy, so counts and shares are approximate.", "A shell's centre is the mean energy of the middle 80% of its filled states, over all its element's atoms, and its marks are the means around their 10% and 90% points. Its count includes its share of the bonds, so a formally empty shell has one too.", "What a shell has below the lowest energy that is counted, as in the 2s bands of N, O and F, is left out, so its count can be short.", "Energies are from the valence-band top, and states are counted down to −12 eV, or −17 for Ba 5p. A shell may have gaps between its marks, so its centre is a mean and needn't be a level. Weight in a distant band can pull a mark far out, and the centre too.", "The shares of the highest filled and the lowest empty state are means over any states that are degenerate with them. Those within 0.3 eV can differ, since a flatter band nearby can outweigh that state.", "The empty d shell of Ba is projected on for the shares, and not for the counts.", "The d shell of Ba is wide enough to take in part of the neighbours' states, so its weight in the filled states can be too high.", "These states are calculated without spin–orbit coupling, which would split Ba 5p.", "The remaining notes are on the crystal's structure and ground state.", "The gap in r²SCAN is typically 20 to 30% too narrow, by our tests."], "caution": "Some of these results are doubtful; see the notes after them.", "values": {"filled_shells": {"Ba 5p": {"electrons_per_atom": 5.9, "centre_eV": -10.4, "lower_mark_eV": -10.8, "upper_mark_eV": -9.2}, "O 2p": {"electrons_per_atom": 5.4, "centre_eV": -0.26, "lower_mark_eV": -1.9, "upper_mark_eV": -0.1}, "F 2p": {"electrons_per_atom": 5.8, "centre_eV": -3.02, "lower_mark_eV": -3.4, "upper_mark_eV": -2.6}}, "shares_within_0.3_eV_of_the_valence_band_top_percent": {"O 2p": 80, "Ba 5d": 11, "F 2p": 3, "the rest": 6}, "shares_within_0.3_eV_of_the_conduction_band_bottom_percent": {"Ba 5d": 16, "O 2p": 2, "the rest": 81}, "shares_of_the_highest_filled_state_percent": {"O 2p": 82, "Ba 5d": 9, "F 2p": 4, "the rest": 6}, "shares_of_the_lowest_empty_state_percent": {"Ba 5d": 13, "the rest": 87}}, "structure": {"cell": {"a": 6.295, "c": 6.29}, "sites": [["Ba", "4i", 0.2121, 0.2121, 0], ["O", "2b", 0, 0, 0.25], ["F", "4e", 0, 0.5, 0.25]], "relaxed_in": "r²SCAN", "starting_structure": "a calculated one from the Open Quantum Materials Database"}, "ground_state": {"method": "r²SCAN", "program": "our DFT code", "energy_above_hull_meV_per_atom": 100, "magnetic_order": "none"}, "notes_on_the_results": {"notes": ["The highest energy at which Ba 5p holds most of the states is −9.50 eV, and the next band begins 5.75 eV above that.", "The rest of the states lies in shells that aren't named, such as most elements' outer s, or in no orbital, as between the atoms. At the conduction-band bottom it is so large that the named shells are a poor description. Most metals' empty p shells aren't projected on, so their neighbours' counts and shares take in part of that weight.", "The remaining notes are on the crystal's structure and ground state.", "The crystal's relaxation began in space group C2/m with 10 atoms in the primitive cell, and ended within 0.03 Å of the higher symmetry of space group P4_2/mcm.", "Another structure of this formula, one from Alexandria in space group Ibam, lies 25 meV per atom below the crystal."]}, "run_times": {"this_property": ["Our DFT code, r²SCAN single point with density of states, 2 runs (10 atoms, 4×4×4 k-mesh, 9×9×9 k-mesh for the density of states): 36 to 37 s each on 16 vCPUs (Intel Xeon).", "Of these, the runs added for the analysis of the shells (methods run: r²SCAN) used 9.6 vCPU-minutes.", "Of these, the runs added for the analysis of the band edges (methods run: r²SCAN) used 9.9 vCPU-minutes.", "A calculation may also rest on runs that weren't added for it."]}}